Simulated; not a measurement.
{"material": "amorphous Mg₀.₈Sc₀.₂O₁.₁ on Si", "family": "amorphous insulators on silicon, germanium and other cubic channels", "design": {"channel": "Si", "host": "Mg", "guest": "Sc", "share": 0.2, "nitrogen": 0}, "what": "one periodic stack of amorphous Mg₀.₈Sc₀.₂O₁.₁ and Si(001), with two interfaces", "formula": "Mg56Sc14O93Si88", "method": "A stack is periodic, with two abrupt interfaces on Si(001), and has no native oxide, interlayer, hydrogen or fixed charge. The insulator has just enough extra anions to take the electrons of the faces' cut bonds. The insulator was melted and quenched between the faces by the learned potential PET-MAD, with every mass set to 25 u, under restraints that keep the channel whole, its back bonds free of anions, the anions apart and the film unpolarised. Then r²SCAN relaxed it for up to about eight steps at one k-point, with the channel's inner planes held, and lined up the two sides by the potentials at their atoms. The insulator's edges are medians over 6 cells of the glass alone, which PET-MAD quenched and r²SCAN relaxed. They are from PBE0 with 1/ε∞ of exact exchange, in one snapshot of PET-MAD's zero-point and 300 K vibrations. The channel's edges are HSE06's at r²SCAN's lattice, with the valence edge raised as spin–orbit coupling raises r²SCAN's. The code is our DFT code, but for the channel's lattice and spin–orbit shift and the glass's ε∞, which are VASP's.", "check_against_measurements": {"summary": "This method failed its check, against internal photoemission from one group on 12 channels and photoemission from seven groups on silicon. Between channels, a change in the insulator's conduction edge over the channel's valence edge was 0.68 eV off (root mean square), where 0.5 was allowed and predicting no change gives 0.70. A change of insulator was 0.69 eV off for electrons, against 0.64, and 0.87 for holes, against 0.92. Without silica, both were about twice as far off as predicting no change. Against internal photoemission, the conduction edges of insulators other than silica lay 0.5 eV too low on silicon, on average, and 0.5 eV too high on germanium. Barriers for holes were 0.7 eV too high on average, and Al₂O₃'s and HfO₂'s on silicon 0.9 to 2.3 eV too high. Nine of the alloy channels weren't compared, SiGe among them. The channel's gap, which the barrier for electrons subtracts, is unchecked, as are the density, the permittivity and the bonds.", "properties": {}}, "caveats": ["The potential feels no long-range field, and it sets where the ions near the interface end up, and so the interface's dipole. Melting eight pairs again in r²SCAN moved their mean barriers by up to 0.7 eV, and the standard errors leave that out.", "A stack has a gap if r²SCAN gives it over 0.3 eV at its one k-point. The others are averaged in, and the mean is unsound if they are the majority.", "By our own rule, a cell is partly crystallised if its cations' strongest Bragg peak is over half a perfect crystal's. Glassy ones have 0.15 to 0.4 of it, and some lie between.", "The hybrid's gaps of these glasses can miss those of real films by about 2 eV either way. Silica's is 9.9 eV against a measured 8.9 (Afanas'ev and Stesmans, 2000)."], "against_photoemission": "This very pair wasn't compared. In the check's MgO on Si, the insulator's conduction edge over the channel's valence edge is 0.80 eV below one group's measured value, and the barrier for holes is 0.31 eV above what follows from that group's gap of the insulator. This design may miss by another amount.", "this_stack": {"electron_barrier_ev": 1.431, "hole_barrier_ev": 3.28, "r2scan_gap_at_one_k_point_ev": 1.274}, "mean_of_all_stacks": {"electron_barrier_ev": 1.585, "hole_barrier_ev": 3.127, "percent_with_a_gap": 90.0}, "partly_crystallised": false, "strongest_bragg_peak_of_the_cations": 0.352, "mean_atom_of_the_channel_faces": {"bonds_to_insulator_anions": 2.0, "bonds_to_insulator_cations": 0.125, "bonds_along_the_face": 0.0, "share_with_under_four_bonds": 0.0}, "largest_force_left_ev_angstrom": 0.078, "quench_ps": 14.4, "structure_from_learned_potential": {"lattice_angstrom": [[10.88, 0.0, 0.0], [0.0, 10.88, 0.0], [0.0, 0.0, 32.041]], "sites_fractional": [["Si", 0.0259, 0.0123, 0.4256], ["Si", 0.2302, 0.2231, 0.4216], ["Si", 0.0194, 0.5151, 0.4187], ["Si", 0.2232, 0.7275, 0.4268], ["Si", 0.5302, 0.0228, 0.4255], ["Si", 0.7323, 0.2377, 0.4291], ["Si", 0.5239, 0.5145, 0.4248], ["Si", 0.7337, 0.7358, 0.4245], ["Si", 0.1276, 0.3703, 0.379], ["Si", 0.3803, 0.1205, 0.3829], ["Si", 0.1279, 0.8726, 0.382], ["Si", 0.3755, 0.6252, 0.3855], ["Si", 0.6277, 0.3716, 0.3828], ["Si", 0.8766, 0.1258, 0.3867], ["Si", 0.6284, 0.8779, 0.3823], ["Si", 0.8738, 0.6275, 0.3818], ["Si", 0.9959, 0.2467, 0.3399], ["Si", 0.253, 0.998, 0.3399], ["Si", 0.9995, 0.7516, 0.3395], ["Si", 0.2545, 0.5012, 0.3399], ["Si", 0.4995, 0.251, 0.3401], ["Si", 0.7547, 0.003, 0.3408], ["Si", 0.4984, 0.7514, 0.3411], ["Si", 0.7503, 0.4987, 0.3399], ["Si", 0.125, 0.125, 0.2971], ["Si", 0.375, 0.375, 0.2971], ["Si", 0.125, 0.625, 0.2971], ["Si", 0.375, 0.875, 0.2971], ["Si", 0.625, 0.125, 0.2971], ["Si", 0.875, 0.375, 0.2971], ["Si", 0.625, 0.625, 0.2971], ["Si", 0.875, 0.875, 0.2971], ["Si", 0.0, 0.0, 0.2547], ["Si", 0.25, 0.25, 0.2547], ["Si", 0.0, 0.5, 0.2547], ["Si", 0.25, 0.75, 0.2547], ["Si", 0.5, 0.0, 0.2547], ["Si", 0.75, 0.25, 0.2547], ["Si", 0.5, 0.5, 0.2547], ["Si", 0.75, 0.75, 0.2547], ["Si", 0.125, 0.375, 0.2122], ["Si", 0.375, 0.125, 0.2122], ["Si", 0.125, 0.875, 0.2122], ["Si", 0.375, 0.625, 0.2122], ["Si", 0.625, 0.375, 0.2122], ["Si", 0.875, 0.125, 0.2122], ["Si", 0.625, 0.875, 0.2122], ["Si", 0.875, 0.625, 0.2122], ["Si", 0.0, 0.25, 0.1698], ["Si", 0.25, 0.0, 0.1698], ["Si", 0.0, 0.75, 0.1698], ["Si", 0.25, 0.5, 0.1698], ["Si", 0.5, 0.25, 0.1698], ["Si", 0.75, 0.0, 0.1698], ["Si", 0.5, 0.75, 0.1698], ["Si", 0.75, 0.5, 0.1698], ["Si", 0.125, 0.125, 0.1273], ["Si", 0.375, 0.375, 0.1273], ["Si", 0.125, 0.625, 0.1273], ["Si", 0.375, 0.875, 0.1273], ["Si", 0.625, 0.125, 0.1273], ["Si", 0.875, 0.375, 0.1273], ["Si", 0.625, 0.625, 0.1273], ["Si", 0.875, 0.875, 0.1273], ["Si", 0.0029, 0.0002, 0.0827], ["Si", 0.2446, 0.2538, 0.0848], ["Si", 1.0, 0.5043, 0.0841], ["Si", 0.2465, 0.7515, 0.0837], ["Si", 0.5032, 0.0032, 0.0844], ["Si", 0.748, 0.2488, 0.0836], ["Si", 0.5017, 0.5007, 0.0838], ["Si", 0.7462, 0.7558, 0.0838], ["Si", 0.1252, 0.3817, 0.0403], ["Si", 0.3749, 0.1311, 0.0446], ["Si", 0.1241, 0.8724, 0.0374], ["Si", 0.3803, 0.6332, 0.0423], ["Si", 0.622, 0.3717, 0.0397], ["Si", 0.88, 0.1313, 0.0405], ["Si", 0.6322, 0.8896, 0.0387], ["Si", 0.8727, 0.6312, 0.0423], ["Si", 0.9795, 0.279, 0.9975], ["Si", 0.2789, 0.9863, 0.002], ["Si", 0.9687, 0.7701, 0.9943], ["Si", 0.2685, 0.4964, 0.0004], ["Si", 0.4688, 0.2721, 0.9982], ["Si", 0.7789, 0.9984, 0.9934], ["Si", 0.4877, 0.7781, 0.0002], ["Si", 0.7677, 0.4844, 0.0018], ["O", 0.9799, 0.8801, 0.5538], ["O", 0.0234, 0.4932, 0.8967], ["Sc", 0.774, 0.9829, 0.7869], ["O", 0.5666, 0.5436, 0.8119], ["O", 0.3588, 0.5167, 0.7512], ["O", 0.5464, 0.788, 0.8645], ["Mg", 0.0355, 0.0587, 0.7514], ["O", 0.646, 0.5889, 0.7298], ["O", 0.6793, 0.0742, 0.7323], ["O", 0.5017, 0.4804, 0.4733], ["O", 0.2536, 0.0038, 0.5202], ["Mg", 0.5333, 0.1907, 0.6866], ["Mg", 0.285, 0.2194, 0.8392], ["O", 0.1836, 0.742, 0.6608], ["O", 0.4385, 0.2624, 0.735], ["Mg", 0.9817, 0.7941, 0.7998], ["Mg", 0.7169, 0.7435, 0.8333], ["Mg", 0.4626, 0.2224, 0.5876], ["Mg", 0.5313, 0.9322, 0.7318], ["Mg", 0.1499, 0.4105, 0.4852], ["Mg", 0.4857, 0.4037, 0.7747], ["O", 0.8487, 0.3804, 0.5576], ["Mg", 0.2121, 0.1747, 0.5172], ["Mg", 0.0807, 0.0573, 0.8426], ["O", 0.6217, 0.3193, 0.5958], ["Mg", 0.6102, 0.6403, 0.4958], ["O", 0.6802, 0.5656, 0.5442], ["Mg", 0.6156, 0.1382, 0.9163], ["O", 0.8552, 0.6465, 0.7883], ["Mg", 0.4531, 0.6411, 0.8505], ["Mg", 0.4968, 0.6608, 0.7659], ["O", 0.1227, 0.9146, 0.8041], ["Sc", 0.7889, 0.2446, 0.8351], ["O", 0.1269, 0.6128, 0.4336], ["O", 0.2611, 0.7938, 0.903], ["O", 0.4888, 0.214, 0.9522], ["O", 0.6938, 0.3023, 0.6808], ["Mg", 0.5531, 0.3893, 0.8585], ["O", 0.6332, 0.1262, 0.4395], ["O", 0.8452, 0.8782, 0.8317], ["Mg", 0.3027, 0.9753, 0.5784], ["O", 0.7696, 0.2973, 0.4729], ["O", 0.9118, 0.6697, 0.6994], ["Sc", 0.0422, 0.8083, 0.7051], ["O", 0.0513, 0.7093, 0.8535], ["O", 0.889, 0.1482, 0.7832], ["O", 0.3148, 0.2637, 0.5576], ["Mg", 0.2674, 0.8633, 0.7657], ["Mg", 0.583, 0.7043, 0.578], ["O", 0.5445, 0.2463, 0.5221], ["O", 0.7496, 0.0133, 0.5334], ["O", 0.6379, 0.8345, 0.7797], ["O", 0.4786, 0.7402, 0.523], ["Mg", 0.8821, 0.5645, 0.925], ["Mg", 0.121, 0.8858, 0.5117], ["O", 0.419, 0.0153, 0.779], ["O", 0.1498, 0.4899, 0.694], ["O", 0.1743, 0.9632, 0.7198], ["O", 0.4108, 0.7778, 0.7245], ["Mg", 0.9795, 0.2799, 0.5801], ["O", 0.0174, 0.2273, 0.9519], ["O", 0.76, 0.7712, 0.4726], ["O", 0.8597, 0.4046, 0.8218], ["Sc", 0.3351, 0.6694, 0.6258], ["O", 0.4511, 0.5674, 0.585], ["O", 0.9515, 0.1472, 0.6971], ["Sc", 0.0798, 0.8092, 0.6023], ["O", 0.5322, 0.7389, 0.954], ["O", 0.1278, 0.1208, 0.4383], ["Mg", 0.6725, 0.3724, 0.538], ["O", 0.1816, 0.9801, 0.6239], ["Mg", 0.9675, 0.5473, 0.8385], ["Mg", 0.1749, 0.9524, 0.9144], ["O", 0.9005, 0.402, 0.7203], ["Mg", 0.2896, 0.1449, 0.7478], ["Mg", 0.8206, 0.5454, 0.5807], ["O", 0.3838, 0.8842, 0.9857], ["O", 0.6744, 0.2735, 0.8811], ["O", 0.9083, 0.9016, 0.7425], ["O", 0.2411, 0.7955, 0.566], ["O", 0.4912, 0.9783, 0.4722], ["O", 0.2734, 0.2815, 0.4665], ["Mg", 0.0211, 0.3053, 0.8047], ["Mg", 0.9125, 0.3447, 0.5023], ["O", 0.3724, 0.3875, 0.9858], ["O", 0.0081, 0.965, 0.8964], ["O", 0.6997, 0.5693, 0.639], ["Sc", 0.0519, 0.3221, 0.6862], ["Mg", 0.2922, 0.9407, 0.6733], ["O", 0.2056, 0.2432, 0.7026], ["O", 0.2101, 0.5674, 0.5944], ["Sc", 0.813, 0.732, 0.6454], ["Mg", 0.4371, 0.8494, 0.9162], ["O", 0.4765, 0.7868, 0.6282], ["Mg", 0.5574, 0.9489, 0.6303], ["Mg", 0.5479, 0.699, 0.682], ["Mg", 0.8537, 0.8922, 0.5046], ["O", 0.2452, 0.7781, 0.4743], ["O", 0.2339, 0.5429, 0.9537], ["O", 0.6259, 0.6285, 0.4326], ["Mg", 0.0308, 0.0608, 0.6472], ["O", 0.9141, 0.1373, 0.6059], ["Mg", 0.376, 0.8752, 0.5001], ["Mg", 0.0804, 0.3242, 0.903], ["Sc", 0.5165, 0.9568, 0.8359], ["O", 0.6717, 0.3158, 0.7766], ["O", 0.4429, 0.2908, 0.8214], ["O", 0.8733, 0.8834, 0.9832], ["O", 0.4112, 0.5613, 0.6697], ["Mg", 0.2031, 0.8042, 0.8457], ["O", 0.7588, 0.0674, 0.9481], ["O", 0.2722, 0.4828, 0.5174], ["O", 0.1341, 0.7034, 0.7489], ["Mg", 0.5432, 0.1748, 0.7827], ["Sc", 0.3298, 0.3808, 0.6974], ["Mg", 0.3435, 0.1403, 0.9169], ["Mg", 0.2085, 0.3972, 0.5742], ["Mg", 0.7366, 0.4954, 0.7869], ["Mg", 0.7676, 0.7335, 0.7396], ["O", 0.7247, 0.813, 0.5963], ["Mg", 0.3541, 0.4339, 0.9234], ["O", 0.9894, 0.4505, 0.4629], ["O", 0.2402, 0.0514, 0.9588], ["O", 0.3294, 0.7137, 0.8117], ["O", 0.0678, 0.3656, 0.6238], ["Sc", 0.3257, 0.6361, 0.5404], ["O", 0.7296, 0.5437, 0.9576], ["O", 0.4566, 0.0202, 0.6792], ["O", 0.9737, 0.2096, 0.8638], ["Mg", 0.1332, 0.643, 0.9138], ["Mg", 0.7883, 0.9815, 0.6893], ["O", 0.7067, 0.0486, 0.6365], ["Mg", 0.2249, 0.5776, 0.7887], ["O", 0.0835, 0.4748, 0.7944], ["Sc", 0.5802, 0.0721, 0.5224], ["Sc", 0.8228, 0.9736, 0.5898], ["Sc", 0.7942, 0.2376, 0.7324], ["O", 0.0752, 0.2942, 0.5275], ["Mg", 0.0012, 0.5504, 0.7421], ["Mg", 0.7484, 0.2216, 0.6269], ["O", 0.4858, 0.0202, 0.8951], ["Mg", 0.924, 0.1096, 0.9169], ["O", 0.9406, 0.8926, 0.6483], ["O", 0.4312, 0.3106, 0.6478], ["O", 0.48, 0.036, 0.577], ["O", 0.9924, 0.9426, 0.4689], ["Sc", 0.5384, 0.4551, 0.6268], ["Mg", 0.4042, 0.3542, 0.5061], ["Mg", 0.2737, 0.6388, 0.7101], ["O", 0.8799, 0.3902, 0.9872], ["O", 0.9937, 0.7082, 0.9484], ["O", 0.4861, 0.5207, 0.8947], ["O", 0.9522, 0.6498, 0.6094], ["Mg", 0.9191, 0.8112, 0.8856], ["O", 0.6898, 0.8214, 0.6885], ["O", 0.788, 0.6706, 0.8855], ["Mg", 0.7496, 0.4804, 0.6924], ["O", 0.2641, 0.3036, 0.8953], ["Mg", 0.6276, 0.6329, 0.9177], ["Mg", 0.0832, 0.5491, 0.6376], ["O", 0.2436, 0.0632, 0.8704], ["O", 0.1568, 0.1805, 0.7928], ["O", 0.6513, 0.0766, 0.8227]]}, "structure_after_r2scan": {"lattice_angstrom": [[10.88, 0.0, 0.0], [0.0, 10.88, 0.0], [0.0, 0.0, 32.041]], "sites_fractional": [["Si", 0.023, 0.0119, 0.4259], ["Si", 0.2278, 0.2222, 0.4218], ["Si", 0.0159, 0.5142, 0.4189], ["Si", 0.2198, 0.7257, 0.4269], ["Si", 0.5267, 0.0217, 0.4254], ["Si", 0.7288, 0.2352, 0.429], ["Si", 0.5205, 0.5136, 0.4252], ["Si", 0.73, 0.7341, 0.4249], ["Si", 0.1258, 0.3703, 0.3794], ["Si", 0.3781, 0.1209, 0.3831], ["Si", 0.1258, 0.8724, 0.3825], ["Si", 0.3735, 0.6249, 0.3859], ["Si", 0.6252, 0.3711, 0.3833], ["Si", 0.8744, 0.1251, 0.3869], ["Si", 0.6261, 0.8768, 0.3826], ["Si", 0.8712, 0.6272, 0.3822], ["Si", 0.9952, 0.2455, 0.3399], ["Si", 0.2517, 0.9972, 0.3399], ["Si", 0.9986, 0.7505, 0.3396], ["Si", 0.2532, 0.5007, 0.3399], ["Si", 0.4987, 0.2502, 0.3399], ["Si", 0.7531, 0.002, 0.3407], ["Si", 0.4975, 0.7499, 0.3409], ["Si", 0.7488, 0.4978, 0.3399], ["Si", 0.125, 0.125, 0.2971], ["Si", 0.375, 0.375, 0.2971], ["Si", 0.125, 0.625, 0.2971], ["Si", 0.375, 0.875, 0.2971], ["Si", 0.625, 0.125, 0.2971], ["Si", 0.875, 0.375, 0.2971], ["Si", 0.625, 0.625, 0.2971], ["Si", 0.875, 0.875, 0.2971], ["Si", 0.0, 0.0, 0.2547], ["Si", 0.25, 0.25, 0.2547], ["Si", 0.0, 0.5, 0.2547], ["Si", 0.25, 0.75, 0.2547], ["Si", 0.5, 0.0, 0.2547], ["Si", 0.75, 0.25, 0.2547], ["Si", 0.5, 0.5, 0.2547], ["Si", 0.75, 0.75, 0.2547], ["Si", 0.125, 0.375, 0.2122], ["Si", 0.375, 0.125, 0.2122], ["Si", 0.125, 0.875, 0.2122], ["Si", 0.375, 0.625, 0.2122], ["Si", 0.625, 0.375, 0.2122], ["Si", 0.875, 0.125, 0.2122], ["Si", 0.625, 0.875, 0.2122], ["Si", 0.875, 0.625, 0.2122], ["Si", 0.0, 0.25, 0.1698], ["Si", 0.25, 0.0, 0.1698], ["Si", 0.0, 0.75, 0.1698], ["Si", 0.25, 0.5, 0.1698], ["Si", 0.5, 0.25, 0.1698], ["Si", 0.75, 0.0, 0.1698], ["Si", 0.5, 0.75, 0.1698], ["Si", 0.75, 0.5, 0.1698], ["Si", 0.125, 0.125, 0.1273], ["Si", 0.375, 0.375, 0.1273], ["Si", 0.125, 0.625, 0.1273], ["Si", 0.375, 0.875, 0.1273], ["Si", 0.625, 0.125, 0.1273], ["Si", 0.875, 0.375, 0.1273], ["Si", 0.625, 0.625, 0.1273], ["Si", 0.875, 0.875, 0.1273], ["Si", 0.0028, 0.9984, 0.0831], ["Si", 0.2452, 0.2528, 0.0851], ["Si", 0.0003, 0.5025, 0.0844], ["Si", 0.247, 0.75, 0.084], ["Si", 0.5031, 0.002, 0.0848], ["Si", 0.7481, 0.2477, 0.0841], ["Si", 0.5016, 0.4988, 0.0842], ["Si", 0.7468, 0.7545, 0.0843], ["Si", 0.1236, 0.378, 0.0405], ["Si", 0.3726, 0.1267, 0.045], ["Si", 0.122, 0.8685, 0.0379], ["Si", 0.3787, 0.629, 0.0427], ["Si", 0.6195, 0.3672, 0.0403], ["Si", 0.8779, 0.1273, 0.0415], ["Si", 0.6301, 0.8857, 0.0395], ["Si", 0.8706, 0.6268, 0.0432], ["Si", 0.9769, 0.274, 0.9987], ["Si", 0.2765, 0.9816, 0.0028], ["Si", 0.967, 0.7639, 0.9957], ["Si", 0.2682, 0.4908, 0.001], ["Si", 0.4672, 0.2652, 0.9987], ["Si", 0.777, 0.9918, 0.9952], ["Si", 0.4859, 0.7736, 0.0013], ["Si", 0.765, 0.4797, 0.003], ["O", 0.9696, 0.8723, 0.5545], ["O", 0.0183, 0.4826, 0.8983], ["Sc", 0.7712, 0.972, 0.7876], ["O", 0.5564, 0.5257, 0.8125], ["O", 0.3494, 0.501, 0.7519], ["O", 0.5442, 0.7729, 0.8658], ["Mg", 0.029, 0.0494, 0.7518], ["O", 0.6373, 0.5773, 0.7314], ["O", 0.6721, 0.063, 0.7336], ["O", 0.4958, 0.4791, 0.4737], ["O", 0.2462, 0.0008, 0.5214], ["Mg", 0.5259, 0.1774, 0.6873], ["Mg", 0.2781, 0.2065, 0.8389], ["O", 0.1763, 0.7338, 0.6624], ["O", 0.4295, 0.2462, 0.7359], ["Mg", 0.9797, 0.7817, 0.8002], ["Mg", 0.7172, 0.7328, 0.8338], ["Mg", 0.4549, 0.2162, 0.5885], ["Mg", 0.5281, 0.9171, 0.7321], ["Mg", 0.1463, 0.4066, 0.4845], ["Mg", 0.4769, 0.386, 0.7757], ["O", 0.8422, 0.3777, 0.5576], ["Mg", 0.2089, 0.1725, 0.518], ["Mg", 0.0755, 0.0448, 0.8432], ["O", 0.615, 0.3135, 0.5964], ["Mg", 0.6037, 0.6402, 0.4969], ["O", 0.6708, 0.5635, 0.5456], ["Mg", 0.6109, 0.1256, 0.9169], ["O", 0.847, 0.6349, 0.7898], ["Mg", 0.45, 0.6268, 0.8512], ["Mg", 0.484, 0.6402, 0.7662], ["O", 0.1204, 0.9012, 0.8056], ["Sc", 0.7837, 0.2319, 0.8364], ["O", 0.1228, 0.6122, 0.434], ["O", 0.2572, 0.7842, 0.904], ["O", 0.4852, 0.206, 0.9527], ["O", 0.6861, 0.2918, 0.6819], ["Mg", 0.5463, 0.3752, 0.8593], ["O", 0.6306, 0.1232, 0.44], ["O", 0.8445, 0.868, 0.8323], ["Mg", 0.2942, 0.9673, 0.5794], ["O", 0.7661, 0.2933, 0.4732], ["O", 0.9022, 0.6616, 0.7009], ["Sc", 0.0348, 0.7982, 0.7061], ["O", 0.0476, 0.6964, 0.8547], ["O", 0.8831, 0.1385, 0.7842], ["O", 0.3101, 0.2636, 0.5582], ["Mg", 0.266, 0.855, 0.7668], ["Mg", 0.5717, 0.6984, 0.5794], ["O", 0.5388, 0.2432, 0.5223], ["O", 0.7405, 0.0085, 0.5347], ["O", 0.6356, 0.8258, 0.782], ["O", 0.4708, 0.7388, 0.5241], ["Mg", 0.8792, 0.5568, 0.9264], ["Mg", 0.1143, 0.8817, 0.5131], ["O", 0.4148, 0.9969, 0.7806], ["O", 0.1406, 0.4803, 0.6948], ["O", 0.1726, 0.9559, 0.7215], ["O", 0.4039, 0.7626, 0.7261], ["Mg", 0.97, 0.2733, 0.5806], ["O", 0.0127, 0.2199, 0.9532], ["O", 0.756, 0.7709, 0.4731], ["O", 0.8513, 0.3928, 0.8229], ["Sc", 0.325, 0.6574, 0.6268], ["O", 0.4396, 0.5607, 0.5855], ["O", 0.9426, 0.1368, 0.698], ["Sc", 0.0695, 0.7993, 0.6029], ["O", 0.5306, 0.733, 0.9553], ["O", 0.1242, 0.1211, 0.4383], ["Mg", 0.6661, 0.3684, 0.5386], ["O", 0.1718, 0.9695, 0.6248], ["Mg", 0.9595, 0.5349, 0.8398], ["Mg", 0.1713, 0.9426, 0.9153], ["O", 0.891, 0.3927, 0.7219], ["Mg", 0.2796, 0.1278, 0.7464], ["Mg", 0.8124, 0.5414, 0.5812], ["O", 0.3819, 0.8794, 0.9874], ["O", 0.6684, 0.2613, 0.8821], ["O", 0.9052, 0.8926, 0.7437], ["O", 0.2291, 0.7902, 0.5657], ["O", 0.485, 0.9766, 0.4719], ["O", 0.271, 0.2778, 0.4673], ["Mg", 0.013, 0.2929, 0.8046], ["Mg", 0.9079, 0.3436, 0.5025], ["O", 0.3722, 0.3819, 0.987], ["O", 0.0039, 0.9541, 0.8984], ["O", 0.6858, 0.5633, 0.6413], ["Sc", 0.0423, 0.314, 0.6873], ["Mg", 0.285, 0.9263, 0.6736], ["O", 0.1959, 0.2329, 0.7028], ["O", 0.1956, 0.5638, 0.5947], ["Sc", 0.802, 0.7248, 0.6475], ["Mg", 0.4331, 0.8384, 0.9165], ["O", 0.4632, 0.7789, 0.6295], ["Mg", 0.5499, 0.9389, 0.6306], ["Mg", 0.5388, 0.6875, 0.683], ["Mg", 0.8482, 0.8937, 0.5044], ["O", 0.2407, 0.7745, 0.4749], ["O", 0.2325, 0.5354, 0.9542], ["O", 0.6228, 0.6269, 0.4338], ["Mg", 0.022, 0.0531, 0.6477], ["O", 0.9051, 0.1297, 0.6064], ["Mg", 0.3697, 0.8748, 0.5001], ["Mg", 0.0755, 0.3138, 0.9035], ["Sc", 0.5154, 0.9417, 0.8358], ["O", 0.6641, 0.3026, 0.7772], ["O", 0.4381, 0.2733, 0.8226], ["O", 0.8715, 0.8771, 0.9852], ["O", 0.402, 0.5495, 0.6704], ["Mg", 0.1996, 0.7902, 0.8464], ["O", 0.7548, 0.0579, 0.9496], ["O", 0.2648, 0.4812, 0.5176], ["O", 0.1241, 0.6911, 0.7503], ["Mg", 0.5381, 0.1585, 0.7829], ["Sc", 0.3213, 0.3678, 0.6983], ["Mg", 0.3404, 0.1305, 0.9165], ["Mg", 0.1985, 0.3948, 0.5732], ["Mg", 0.7278, 0.482, 0.7877], ["Mg", 0.7581, 0.7216, 0.7413], ["O", 0.711, 0.808, 0.5994], ["Mg", 0.3506, 0.4232, 0.9241], ["O", 0.9849, 0.4501, 0.4633], ["O", 0.238, 0.0441, 0.9592], ["O", 0.3245, 0.6965, 0.813], ["O", 0.0551, 0.3577, 0.6251], ["Sc", 0.3165, 0.6355, 0.54], ["O", 0.7256, 0.5377, 0.9588], ["O", 0.4492, 0.0072, 0.6805], ["O", 0.9673, 0.1975, 0.865], ["Mg", 0.129, 0.6328, 0.9144], ["Mg", 0.7814, 0.9737, 0.6902], ["O", 0.6976, 0.0414, 0.6378], ["Mg", 0.2164, 0.5644, 0.7897], ["O", 0.0752, 0.4626, 0.7955], ["Sc", 0.573, 0.0693, 0.5224], ["Sc", 0.8131, 0.966, 0.5908], ["Sc", 0.7855, 0.2269, 0.7334], ["O", 0.0701, 0.2925, 0.5283], ["Mg", 0.9914, 0.5406, 0.7435], ["Mg", 0.7398, 0.2139, 0.628], ["O", 0.4825, 0.0076, 0.8954], ["Mg", 0.921, 0.0993, 0.9184], ["O", 0.9315, 0.8837, 0.6495], ["O", 0.4254, 0.3, 0.6489], ["O", 0.4722, 0.03, 0.5771], ["O", 0.989, 0.9449, 0.4699], ["Sc", 0.5283, 0.4472, 0.6275], ["Mg", 0.3996, 0.3533, 0.5068], ["Mg", 0.2636, 0.6262, 0.7109], ["O", 0.8775, 0.3855, 0.9888], ["O", 0.991, 0.7001, 0.95], ["O", 0.4834, 0.5088, 0.8961], ["O", 0.941, 0.6428, 0.6111], ["Mg", 0.9173, 0.801, 0.8859], ["O", 0.6793, 0.813, 0.6911], ["O", 0.786, 0.6608, 0.8864], ["Mg", 0.739, 0.4696, 0.6937], ["O", 0.2596, 0.2951, 0.8954], ["Mg", 0.6239, 0.626, 0.918], ["Mg", 0.0721, 0.5395, 0.6387], ["O", 0.2376, 0.0539, 0.8713], ["O", 0.1486, 0.1676, 0.7929], ["O", 0.648, 0.064, 0.8238]]}, "definitions": "The barrier for holes is the channel's valence edge less the insulator's, and that for electrons is the insulator's conduction edge less the channel's. By our own rule, the glass's valence edge passes over one filled level for every 20 anions, which in oxides usually puts it 0.2 to 0.7 eV under the highest, and with nitrogen can put it further. Its conduction edge passes over up to as many empty levels that are spread over fewer than ten atoms.", "run_times": ["r²SCAN and HSE06 on the channel's crystal in our DFT code (8 atoms): 26 s on 16 vCPUs (Intel Xeon).", "melt, quench and vibrations of the glass with PET-MAD, 6 runs (126 atoms): 2,825 to 3,053 s each on 4 vCPUs (AMD EPYC).", "r²SCAN relaxation of the glass in our DFT code, 6 runs (126 atoms): 140 to 353 s each on 16 vCPUs (AMD EPYC, Intel Xeon).", "levels of the glass in our DFT code, once with HSE06 and twice with dielectric-dependent PBE0, 6 runs (126 atoms): 405 to 973 s each on 16 vCPUs (AMD EPYC, Intel Xeon).", "melt and quench of the insulator on the channel with PET-MAD, 10 runs (251 atoms): 584 to 1,481 s each on 16 vCPUs (AMD EPYC, Intel Xeon).", "r²SCAN relaxation of the stack in our DFT code, 10 runs (251 atoms): 152 to 411 s each on 16 vCPUs (AMD EPYC, Intel Xeon)."]}